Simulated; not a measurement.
{"formula": "Li2ThSnS4", "space_group": "P2/m", "property": "effective masses", "method": {"name": "r²SCAN without spin–orbit coupling or phonons, as the bare bands' conductivity masses, averaged over each edge's carriers at 300 K", "program": "The DFT code and BoltzTraP2 26.3.1", "known_error": "We have no test on the bands of thorium, whose masses depend strongly on the functional."}, "notes": ["A carrier's mass is the harmonic mean over directions.", "The distance to the next band is the least at one k-point, among the states within 0.1 eV of the edge.", "In reality an actinide's 5f bands are much changed by spin–orbit coupling and by correlation, which are left out, so the figures for any edge that is made of them are only a rough guide.", "Coordinates of k are in the reciprocal axes of the conventional cell.", "The remaining notes are on the crystal's structure and ground state.", "The gap in r²SCAN is typically 20 to 30% too narrow, by our tests."], "values": {"electron_mass_mₑ": 0.99, "electron_masses_by_direction_mₑ": {"at 3° from [101]": 0.63, "along b": 0.8, "at 2° from [10−1]": 4.8}, "electron_density_of_states_mass_mₑ": 1.2, "effective_density_of_conduction_states_at_300_K_per_cm3": 3.5e+19, "conduction_bottom_at": "Γ", "distance_to_the_next_conduction_band_eV": 0.4, "hole_mass_mₑ": 0.73, "hole_masses_by_direction_mₑ": {"at 10° from the normal to the ab plane": 0.38, "along b": 0.97, "at 10° from a": 2.2}, "hole_density_of_states_mass_mₑ": 3.2, "effective_density_of_valence_states_at_300_K_per_cm3": 1.4e+20, "valence_top_at": "near k = (0.18, 0.1, 0.41)", "distance_to_the_next_valence_band_eV": 1.44}, "structure": {"cell": {"a": 6.554, "b": 4.078, "c": 7.116, "beta": 110.33}, "sites": [["Li", "1a", 0, 0, 0], ["Li", "1f", 0, 0.5, 0.5], ["Th", "1e", 0.5, 0.5, 0], ["Sn", "1g", 0.5, 0, 0.5], ["S", "2m", 0.2454, 0, 0.7572], ["S", "2n", 0.2454, 0.5, 0.2357]], "relaxed_in": "r²SCAN", "starting_structure": "a calculated one from the Alexandria database"}, "ground_state": {"method": "r²SCAN", "program": "dft", "energy_above_hull_meV_per_atom": 83, "magnetic_order": "none"}, "run_times": {"this_property": ["r²SCAN single point with band energies, 2 runs (8 atoms, 54 k-points): 8 s (bands at 1 k-point) and 18 s (bands at 91 k-points) on 4 vCPUs (Intel Xeon).", "r²SCAN single point with band energies, 4 runs (8 atoms, 54 k-points): from 7 s (bands at 287 k-points) to 13 s (bands at 320 k-points) on 16 vCPUs (Intel Xeon), summing to 35 s.", "BoltzTraP2, band interpolation and Boltzmann transport (8 atoms, 3 bands, 586 irreducible k-points): 6 s on 4 vCPUs (Intel Xeon).", "Together these used 11 vCPU-minutes."]}}